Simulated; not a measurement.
{"formula": "Sb4O4(SO4)(OH)2", "space_group": "Pca2_1", "property": "point defect", "of": {"defect": "C on O's site", "site": ["O", "4a", 0.1165, 0.4905, 0.5859]}, "method": {"name": "r²SCAN supercell at one k-point, searched from several starting structures in PBEsol, corrected for its size, and set against HSE06's band edges", "program": "VASP 6.6.1, with our DFT code for the band edges and the permittivity, and pydefect 0.10.1 for the correction", "known_error": "Twenty-four acceptors' levels were 0.26 eV from measured ones on average, and mostly too deep; formation energies were 0.5 eV off for Schottky and Frenkel pairs, nearly all in halides, and a like calculation of neutral oxygen vacancies was 0.8 eV off."}, "notes": ["The band edges are HSE06's, by our DFT code, 4.6 eV apart. Aligned by the mean electrostatic potential, HSE06's valence-band top lies 0.46 eV below r²SCAN's, and its conduction-band bottom 0.30 eV above r²SCAN's, whose gap is 3.89 eV with the supercell's settings. These values leave out spin–orbit coupling, which narrows the ground state's gap by 0.04 eV. Unless it is said below, a deep level stays put while those edges move, so its depth changes by that edge's shift.", "Only the nearest neighbours are listed, so longer bonds may be left out.", "The remaining notes are on the crystal's structure and ground state.", "The gap in r²SCAN is typically 20 to 30% too narrow, by our tests."], "caution": "Some of these results are doubtful; see the notes after them.", "structure": {"cell": {"a": 5.803, "b": 11.308, "c": 15.024}, "sites": [["Sb", "4a", 0.0209, 0.1382, 0], ["Sb", "4a", 0.0529, 0.3586, 0.4839], ["Sb", "4a", 0.1032, 0.4124, 0.1586], ["Sb", "4a", 0.1545, 0.0928, 0.3188], ["O", "4a", 0.0383, 0.2916, 0.7703], ["O", "4a", 0.0717, 0.0104, 0.8844], ["O", "4a", 0.1165, 0.4905, 0.5859], ["O", "4a", 0.1543, 0.8879, 0.2201], ["O", "4a", 0.1477, 0.7515, 0.8176], ["O", "4a", 0.1847, 0.294, 0.0668], ["O", "4a", 0.2044, 0.1922, 0.428], ["O", "4a", 0.2233, 0.0369, 0.0714], ["O", "4a", 0.2193, 0.4475, 0.9134], ["O", "4a", 0.2268, 0.698, 0.6635], ["H", "4a", 0.1382, -0.0154, 0.111], ["H", "4a", 0.1408, 0.3976, 0.8702], ["S", "4a", 0.1818, 0.7623, 0.244]], "relaxed_in": "r²SCAN", "starting_structure": "a measured one from the Crystallography Open Database"}, "values": {"stable_charges": null, "transition_levels": null, "formation_energy_with_fermi_level_at_valence_band_top_eV": null, "formation_energy_with_fermi_level_in_mid_gap_eV": null}, "ground_state": {"method": "r²SCAN", "program": "our DFT code", "energy_above_hull_meV_per_atom": 0, "magnetic_order": "none"}, "notes_on_the_results": {"notes": ["Charges from +4 to −4 were calculated, in a supercell of 136 atoms whose images lie 11.6 Å apart. There, at one mean-value k-point, away from Γ, VASP relaxed 32 defect structures with PBEsol, and then, with r²SCAN, the best at each charge that the defect held. A relaxation stops, often at its first step in the second functional, once it is predicted to gain under 4 meV more in the first or 8 meV in the second, and that gain is counted. One that runs out of steps may have up to 50 meV left. The size correction (after Kumagai and Oba) uses a static permittivity of 13 to 26 by axis. Of three sites it is on the one that is lowest at a charge of −2, by 0.30 and 0.75 eV in PBEsol. Its other charges were started only there, and on another site its levels may differ. Of the ten sites that O has, only three were calculated.", "The defect's levels aren't settled, since at a charge of −4 the whole cell rearranged. Started from the same rearrangement, the perfect supercell gains nothing that matters in PBEsol, so the rearrangement is the defect's own, and reaches too far for this cell.", "The study goes on without counting those runs of the defect, so none of the numbers below is settled. That leaves no calculated state at a charge of −4, though one there may be stable. It may lie far lower, so any formation energy below may be far too high, and any charge beyond those that were calculated is a guess. As the Fermi level rises through the gap, the defect's charge goes from +4 to +2, then −1, then −2, then −3. (+4/+2) lies 1.48 eV above the valence-band top and 3.17 eV below the conduction-band bottom. It takes more than one electron at once (negative U), and there the charge +3 lies 0.50 eV higher. (+2/−1) lies 1.92 eV above the valence-band top and 2.73 eV below the conduction-band bottom. It takes more than one electron at once (negative U), and there the charge +1 lies 0.15 eV higher and 0 lies 0.46 eV higher. (−1/−2) lies 2.22 eV above the valence-band top and 2.43 eV below the conduction-band bottom. (−2/−3) lies 3.93 eV above the valence-band top and 0.72 eV below the conduction-band bottom.", "At a charge of −2, it has 4 Sb at 2.07 to 2.49 Å, where O had 3 Sb at 2.01 to 2.17 Å, and lies 0.3 Å off the site, and one Sb atom has moved 0.8 Å towards the defect's site. At a charge of −3, with one unpaired electron and 62% of the atoms' spin on one Sb, it has 4 Sb at 2.07 to 2.49 Å, where O had 3 Sb at 2.01 to 2.17 Å, and one Sb atom has moved 0.8 Å towards the defect's site. At a charge of −1, with one unpaired electron and 72% of the atoms' spin on one C, it has 3 Sb at 2.09 to 2.17 Å, where O had 3 Sb at 2.01 to 2.17 Å, and 3 O atoms have moved 0.6 to 0.8 Å off their sites. At a charge of +2, it has 1 O at 1.25 Å and 1 Sb at 2.26 Å, where O had 3 Sb at 2.01 to 2.17 Å (of which 2 Sb are now 2.27 to 3.00 Å away), and lies 0.6 Å off the site, and one O atom has moved 1.3 Å towards the defect's site. At a charge of +4, it has 1 O at 1.14 Å, where O had 3 Sb at 2.01 to 2.17 Å (of which 3 Sb are now 2.74 to 3.68 Å away), and lies 1.8 Å off the site, and 2 O atoms have moved 1.9 to 2.1 Å off their sites.", "Formation energy, not settled: 4.97 eV with the Fermi level in mid-gap (−1.30 eV at the valence-band top and −0.39 eV at the conduction-band bottom), with chemical potentials, counted from the elements at 0 K, of −0.54 eV for C and −1.78 eV for O, in equilibrium with solid SbO₂ from the Materials Project, solid Sb₆O₇(SO₄)₂ from the Materials Project, solid CO₂ from the Materials Project and solid Sb₂O₂(SO₄) (structure by analogy). By these energies the crystal can't form from H₂ and O₂ at 1000 K and 1 bar (−0.71 eV for H and −1.10 eV for O), so the growth that needs the least of those gases is taken, whether or not it is the best. Where the energy is below zero, the defect would form until it had moved the Fermi level.", "At a charge of −1 the defect can capture an electron from the conduction-band bottom, which frees 2.43 eV. Its luminescence isn't settled, since its levels aren't, so these numbers are only for information. The atoms then move, by 10.3 amu^½ Å in mass-weighted distance, and give 1.10 eV to phonons, so the emission peaks at 1.33 eV. Of that relaxation, 0.38 eV is the correction for the cell's size, mostly for the ions' polarisation beyond it. The motion and its forces are only those within the cell. By the forces that set off that motion, the phonons' mean energy is 50 meV, and so the Huang–Rhys factor is 22. That makes the band 0.55 eV wide at half its height in the cold, and 0.64 eV at 300 K. The two states' parabolas cross 0.41 eV up, which is the classical barrier to capture without light. Any error in HSE06's gap passes into these energies.", "At a charge of −4 at least one starting structure didn't settle, or rearranged the whole cell, and is left out.", "These further numbers aren't settled. A state at a charge of −4 isn't counted, since the whole cell rearranged. If it is counted, then by r²SCAN's own states, at +4, +3, +2, +1, 0, −1, −2, −3 and −4, (−2/−4) lies 1.13 eV below the conduction-band bottom."]}, "run_times": {"this_property": ["Our DFT code, HSE06 single point (68 atoms, 6 k-points): 3.9 min on 32 vCPUs (AMD EPYC).", "Our DFT code, r²SCAN single point with band energies (68 atoms, 30 k-points, bands at 4 k-points): 46 s on 16 vCPUs (AMD EPYC).", "Our DFT code, r²SCAN DFPT Γ-point phonons, permittivity and Born charges with their ground state (68 atoms, 8 k-points, further k-points of its own for the field's response): 6.5 min on 16 vCPUs (AMD EPYC).", "pydefect, finite-size charge corrections, 38 runs: 2 to 4 s each on 4 vCPUs (AMD EPYC), summing to 1.7 min.", "Its runs, timed or not, include those on the perfect crystal, and any on an element, but not those behind its hull of competing phases."]}}